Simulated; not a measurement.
{"material": "amorphous SiO₂/largely crystalline HfO₂ with an oxide layer of Gd, at 10.9×10¹⁴ cations/cm²", "family": "thinner and thicker dipole layers between amorphous silica and largely crystalline hafnia", "design": {"dopant": "Gd", "codopant": null, "share": 50, "cations": 12}, "added_cations_1e14_per_cm2": {"Gd": 10.88}, "method": "Learned potentials made this structure. NEP89 quenched the two films, and PET-MAD relaxed them, and then, with every mass set to 25 u, melted the middle of the stack at 5000 K, held it at 3200 K for 4.5 ps, cooled it to 1400 K in 9 ps and then to 100 K, and relaxed it. r²SCAN in VASP at 420 eV (PAW, Γ point, dipole correction) then relaxed it for up to 12 steps, towards 0.12 eV/Å. Atoms tagged 0 stayed where the potentials put them, and those tagged 2 moved as one body. A threshold shift is the vacuum step of a blank, which is the same stack with a layer of HfO₂, less this stack's. The learned potential is poor for open 4f shells, so it melted Y in place of Gd, and only the DFT relaxation tells the two apart. There Gd is trivalent, with its 4f electrons held in the core, so their levels are left out of the gap. Our DFT code has no PAW file of Eu, Gd or Yb with 4f in the core, so VASP calculated these cells. The undoped ones are our DFT code's. The blank's layer has as many cations as this one. What HSE06 adds to the blank is taken from a blank with eight. No cell was tested for whether bonds still join the silica to the hafnia.", "check_against_measurements": "At this dose the method failed its check. With La, Al and Y, mean shifts from the blank were 0.37 V off, where predicting no shift gives 0.29, though the three came out in the measured order. From the stack with no layer, which wasn't the check's zero, they were 0.20 V off. The measured values were interpolated or scaled from other doses, and the other elements and quantities are unchecked at this one. Measured with Gd alone, in other stacks: about −0.35 V from a cap of unknown dose, though +0.11 V without the gate's silicon overlayer (Caraveo-Frescas et al., Applied Physics Letters, 2012).", "limits": "There is no silicon channel, gate metal or fixed charge, and the layer was put at the interface by hand. The potentials have no explicit long-range electrostatics. PET-MAD's energies favour large dipoles more than r²SCAN's do, so it probably exaggerates differences between layers. The slab's free faces can set its gap. The melt's height is fixed by an assumed volume for each oxide, which the added thickness mostly repeats.", "note": "This is one small glass. Its step scatters from glass to glass by 0.6 to 1.2 V, depending on the layer, so only the mean of many is a prediction. A state's shares are of its weight inside VASP's PAW spheres, and another division would give other shares.", "zero_of_the_shifts": "The blank only adds HfO₂ to HfO₂, which should shift nothing, yet its vacuum step lies 0.41 ± 0.05 V from that of the stack with no layer, for an unknown cause. So the zero of these shifts is unsure by about that much, and those from the blank were mostly more negative than the measured ones.", "threshold_shift_of_all_cells_V": {"mean": -0.701, "standard_error": 0.078, "cells": 128, "mean_from_the_stack_with_no_layer": -0.291}, "r2SCAN": {"vacuum_step_hafnia_less_silica_eV": -2.689, "slab_gap_eV": 3.445, "highest_filled_state_shares": {"Si": 0.0, "O": 0.97, "Hf": 0.0, "Gd": 0.02}, "lowest_empty_state_shares": {"Si": 0.0, "O": 0.14, "Hf": 0.86, "Gd": 0.0}, "threshold_shift_V": 1.643, "largest_force_left_eV_per_angstrom": 0.128, "dopants": {"Gd": {"effective_coordination_number": 5.26, "oxygen_bond_angstrom": 2.287, "share_of_its_oxygens_on_Si": 0.36, "share_of_its_oxygens_on_Hf": 0.62}}, "Si_O_Si_bridges": 41, "oxygens_on_one_Si": 14, "O_O_bonds": 0}, "structure_from_the_learned_potentials": {"cell_angstrom": [10.5, 10.5, 31.0], "elements": "Si O O Si Si Si Si O O Si Si O Si O O O O O O Si O O Si O O O O Si O Si O Si O O O O O O Si O O O Si O Si O Si Si O Si O Si Si O O Si O O O O O O O Si O Si O O O O O O O O O Hf Hf Hf O O O Hf O Hf O Hf O Hf Hf Hf O O O Hf O O Hf Hf O O Hf Hf O O O Hf O O Hf O O Hf O O O O O Hf Hf O O Hf O O Hf O O Hf Hf O O O O O O O O O O O Hf O O O O Gd Gd O O O Gd O O Gd Gd O Gd Gd O Gd O Gd O Gd O O O O O Gd O Gd O O", "tags": "000110000011010101110110011001011111011101001111100011011110010010101010121212222212222122112112112121211122111211212122112212222111211211211122111111111111111111111111111111", "positions_angstrom": [[0.76, 0.581, 6.102], [4.452, 4.374, 8.268], [8.65, 3.185, 6.991], [4.196, 3.269, 12.103], [9.25, 4.835, 10.716], [4.683, 7.5, 6.802], [5.706, 1.906, 6.194], [0.191, 9.733, 6.809], [2.17, 0.05, 5.45], [8.631, 1.666, 6.402], [7.821, 7.498, 10.807], [4.051, 7.388, 10.814], [9.533, 9.768, 7.951], [0.415, 6.725, 13.527], [4.379, 6.017, 6.189], [10.333, 4.591, 11.915], [1.183, 1.844, 7.027], [3.22, 1.977, 12.32], [8.578, 7.415, 15.482], [8.094, 1.721, 14.506], [5.341, 3.475, 5.93], [5.912, 10.194, 9.355], [7.198, 2.587, 11.576], [3.704, 10.429, 7.705], [3.813, 7.754, 8.157], [6.128, 10.178, 12.015], [9.099, 6.473, 10.787], [9.352, 4.511, 7.595], [2.787, 3.875, 6.291], [10.433, 5.184, 13.437], [4.206, 8.718, 5.811], [8.079, 5.849, 15.353], [10.224, 9.88, 9.387], [7.648, 1.325, 10.65], [7.127, 8.708, 17.588], [3.271, 9.822, 12.225], [7.197, 1.58, 5.652], [8.025, 9.118, 10.567], [3.174, 4.44, 9.357], [7.23, 7.476, 12.319], [8.646, 0.603, 7.644], [3.561, 4.168, 10.897], [1.56, 3.396, 7.239], [2.054, 3.38, 8.784], [3.065, 7.398, 9.56], [4.403, 3.965, 13.547], [0.808, 9.537, 10.514], [3.014, 0.685, 11.364], [1.83, 8.425, 9.879], [7.62, 7.162, 7.95], [9.89, 1.242, 5.409], [4.726, 0.668, 8.735], [6.918, 10.35, 10.643], [9.674, 2.075, 14.501], [8.622, 8.436, 7.947], [0.416, 2.856, 15.17], [7.038, 6.956, 9.468], [3.89, 1.094, 10.032], [5.624, 2.828, 11.471], [9.582, 4.357, 9.191], [0.354, 4.46, 6.96], [8.012, 0.078, 14.776], [4.675, 0.869, 5.475], [4.265, 4.461, 6.644], [0.887, 4.102, 14.235], [3.661, 10.243, 6.079], [2.467, 5.898, 9.305], [8.454, 5.859, 7.366], [0.228, 9.008, 11.956], [5.608, 1.663, 7.812], [7.949, 3.955, 11.14], [6.298, 7.531, 7.063], [4.874, 5.061, 21.898], [6.586, 1.546, 25.589], [7.58, 8.473, 21.599], [5.148, 1.544, 24.063], [6.207, 1.602, 20.118], [10.404, 5.04, 24.059], [6.261, 10.293, 23.776], [9.031, 5.038, 25.527], [3.735, 6.8, 23.584], [10.398, 1.544, 24.06], [2.427, 1.546, 21.743], [5.146, 8.546, 24.069], [3.733, 10.298, 23.581], [7.734, 10.293, 25.161], [8.993, 3.284, 23.576], [3.612, 6.663, 21.492], [7.736, 6.792, 25.161], [7.737, 3.289, 25.159], [1.86, 0.989, 18.306], [2.064, 7.175, 20.267], [3.775, 8.55, 25.541], [0.894, 4.979, 20.169], [10.123, 8.484, 21.86], [8.987, 6.794, 23.576], [3.673, 10.41, 21.482], [8.642, 10.308, 21.464], [1.334, 8.545, 25.588], [10.145, 5.01, 21.897], [2.484, 6.794, 25.166], [8.801, 3.302, 21.403], [6.27, 3.292, 23.768], [10.177, 1.602, 21.889], [0.277, 8.506, 18.016], [3.514, 3.272, 21.435], [1.02, 3.292, 23.768], [6.592, 5.04, 25.589], [1.02, 1.343, 20.288], [3.712, 8.865, 17.473], [4.588, 8.549, 21.786], [2.486, 3.292, 25.162], [4.809, 3.197, 19.909], [7.469, 3.205, 19.582], [1.013, 6.794, 23.775], [1.508, 1.769, 15.649], [1.011, 10.295, 23.775], [8.667, 6.747, 21.439], [2.482, 10.295, 25.165], [9.027, 8.544, 25.531], [6.478, 5.828, 15.143], [4.269, 0.491, 17.55], [3.777, 1.545, 25.537], [3.742, 3.291, 23.58], [7.28, 0.065, 16.775], [6.262, 6.795, 23.778], [1.34, 5.042, 25.588], [10.398, 8.545, 24.061], [5.153, 5.042, 24.064], [7.626, 1.646, 21.659], [10.002, 6.667, 19.843], [10.02, 10.379, 19.967], [8.983, 10.295, 23.574], [7.631, 4.994, 21.595], [4.608, 0.089, 19.664], [6.587, 8.543, 25.591], [1.977, 9.911, 20.567], [2.376, 5.003, 21.575], [1.334, 1.548, 25.59], [4.959, 1.518, 21.892], [0.568, 8.568, 20.033], [10.072, 3.326, 19.74], [3.78, 5.043, 25.533], [9.027, 1.539, 25.534], [8.326, 5.258, 16.904], [9.244, 8.604, 13.648], [5.168, 7.827, 15.935], [9.098, 0.852, 17.317], [0.031, 3.474, 16.648], [4.245, 5.871, 16.708], [2.986, 6.895, 18.136], [7.319, 2.436, 15.78], [5.383, 10.235, 16.064], [8.673, 3.059, 17.647], [6.134, 4.993, 20.017], [2.051, 3.163, 19.903], [5.078, 8.37, 12.338], [8.853, 7.244, 17.836], [3.982, 7.939, 14.211], [5.105, 4.09, 15.504], [7.291, 10.378, 19.958], [6.158, 8.548, 19.847], [4.022, 2.419, 16.851], [2.095, 3.111, 17.582], [1.511, 0.478, 10.801], [6.174, 1.218, 18.028], [7.488, 2.245, 13.137], [0.469, 9.312, 14.824], [8.954, 5.094, 14.209], [0.509, 10.456, 16.701], [7.456, 6.763, 19.588], [1.926, 8.462, 13.452], [1.593, 5.23, 18.306], [4.631, 6.694, 19.719]]}, "structure_after_r2SCAN": {"cell_angstrom": [10.5, 10.5, 31.0], "elements": "Si O O Si Si Si Si O O Si Si O Si O O O O O O Si O O Si O O O O Si O Si O Si O O O O O O Si O O O Si O Si O Si Si O Si O Si Si O O Si O O O O O O O Si O Si O O O O O O O O O Hf Hf Hf O O O Hf O Hf O Hf O Hf Hf Hf O O O Hf O O Hf Hf O O Hf Hf O O O Hf O O Hf O O Hf O O O O O Hf Hf O O Hf O O Hf O O Hf Hf O O O O O O O O O O O Hf O O O O Gd Gd O O O Gd O O Gd Gd O Gd Gd O Gd O Gd O Gd O O O O O Gd O Gd O O", "tags": "000110000011010101110110011001011111011101001111100011011110010010101010121212222212222122112112112121211122111211212122112212222111211211211122111111111111111111111111111111", "positions_angstrom": [[0.76, 0.581, 6.102], [4.452, 4.374, 8.268], [8.65, 3.185, 6.991], [4.222, 3.317, 12.03], [9.294, 4.848, 10.68], [4.683, 7.5, 6.802], [5.706, 1.906, 6.194], [0.191, 9.733, 6.809], [2.17, 0.05, 5.45], [8.631, 1.666, 6.402], [7.928, 7.522, 10.767], [3.722, 7.42, 10.919], [9.533, 9.768, 7.951], [0.646, 6.505, 13.335], [4.379, 6.017, 6.189], [10.47, 4.464, 11.72], [1.183, 1.844, 7.027], [3.247, 2.036, 12.288], [8.897, 7.163, 15.254], [8.456, 1.515, 14.185], [5.341, 3.475, 5.93], [5.885, 10.158, 9.375], [7.26, 2.632, 11.456], [3.704, 10.429, 7.705], [3.813, 7.754, 8.157], [6.292, 10.335, 11.985], [9.207, 6.499, 10.769], [9.352, 4.511, 7.595], [2.787, 3.875, 6.291], [10.691, 4.972, 13.243], [4.206, 8.718, 5.811], [8.371, 5.614, 15.143], [10.184, 9.991, 9.386], [7.674, 1.425, 10.436], [7.526, 8.566, 17.276], [3.392, 9.878, 12.114], [7.197, 1.58, 5.652], [8.058, 9.148, 10.507], [3.157, 4.459, 9.32], [7.364, 7.496, 12.287], [8.646, 0.603, 7.644], [3.588, 4.217, 10.844], [1.56, 3.396, 7.239], [2.054, 3.38, 8.784], [2.964, 7.412, 9.494], [4.403, 4.075, 13.438], [0.856, 9.603, 10.394], [3.046, 0.749, 11.329], [1.786, 8.527, 9.604], [7.62, 7.162, 7.95], [9.89, 1.242, 5.409], [4.726, 0.668, 8.735], [7.001, 10.433, 10.562], [10.045, 1.824, 14.124], [8.622, 8.436, 7.947], [0.784, 2.6, 14.813], [7.072, 6.959, 9.489], [3.917, 1.18, 10.007], [5.68, 2.855, 11.487], [9.582, 4.357, 9.191], [0.354, 4.46, 6.96], [8.365, -0.132, 14.433], [4.675, 0.869, 5.475], [4.265, 4.461, 6.644], [1.219, 3.893, 13.928], [3.661, 10.243, 6.079], [2.406, 5.901, 9.24], [8.454, 5.859, 7.366], [0.377, 8.918, 11.793], [5.608, 1.663, 7.812], [7.945, 4.064, 11.13], [6.298, 7.531, 7.063], [5.243, 4.881, 21.524], [6.934, 1.364, 25.208], [7.949, 8.316, 21.236], [5.496, 1.363, 23.682], [6.572, 1.424, 19.797], [10.751, 4.858, 23.678], [6.608, 10.112, 23.395], [9.379, 4.857, 25.146], [4.082, 6.618, 23.202], [10.746, 1.363, 23.679], [2.812, 1.372, 21.368], [5.493, 8.364, 23.688], [4.08, 10.116, 23.199], [8.081, 10.112, 24.78], [9.34, 3.103, 23.194], [3.992, 6.487, 21.113], [8.084, 6.611, 24.78], [8.084, 3.108, 24.778], [2.236, 0.849, 18.026], [2.41, 7.006, 19.991], [4.122, 8.368, 25.16], [1.245, 4.803, 19.863], [10.475, 8.32, 21.54], [9.334, 6.613, 23.195], [4.038, 10.237, 21.12], [9.015, 10.143, 21.103], [1.682, 8.363, 25.207], [10.498, 4.82, 21.555], [2.831, 6.613, 24.784], [9.143, 3.121, 21.05], [6.617, 3.111, 23.386], [10.533, 1.409, 21.531], [0.85, 8.22, 17.722], [3.873, 3.106, 21.067], [1.367, 3.111, 23.387], [6.94, 4.859, 25.208], [1.39, 1.168, 19.942], [4.05, 8.798, 17.146], [4.942, 8.376, 21.439], [2.833, 3.111, 24.781], [5.149, 2.99, 19.544], [7.831, 3.0, 19.294], [1.36, 6.613, 23.394], [1.906, 1.554, 15.309], [1.358, 10.114, 23.393], [9.005, 6.582, 21.089], [2.829, 10.114, 24.784], [9.374, 8.363, 25.15], [6.782, 5.649, 14.898], [4.667, 0.342, 17.208], [4.124, 1.363, 25.156], [4.089, 3.109, 23.198], [7.654, -0.082, 16.446], [6.609, 6.614, 23.396], [1.687, 4.86, 25.207], [10.745, 8.364, 23.68], [5.5, 4.86, 23.683], [7.987, 1.465, 21.342], [10.368, 6.513, 19.56], [10.396, 10.179, 19.608], [9.33, 10.114, 23.193], [7.992, 4.825, 21.223], [4.978, -0.07, 19.327], [6.934, 8.362, 25.21], [2.342, 9.732, 20.25], [2.762, 4.834, 21.222], [1.682, 1.366, 25.208], [5.325, 1.334, 21.545], [0.947, 8.39, 19.744], [10.435, 3.134, 19.42], [4.128, 4.862, 25.152], [9.374, 1.358, 25.153], [8.584, 5.028, 16.697], [9.477, 8.463, 13.449], [5.544, 7.653, 15.619], [9.506, 0.571, 16.983], [0.377, 3.228, 16.288], [4.506, 5.722, 16.426], [3.17, 6.844, 17.752], [7.74, 2.124, 15.539], [5.778, 10.074, 15.744], [9.039, 2.806, 17.348], [6.489, 4.825, 19.601], [2.392, 3.011, 19.594], [5.234, 8.468, 12.085], [9.26, 7.067, 17.533], [4.283, 7.859, 13.961], [5.371, 3.947, 15.261], [7.669, 10.237, 19.618], [6.505, 8.393, 19.46], [4.386, 2.244, 16.54], [2.446, 2.97, 17.253], [1.543, 0.528, 10.767], [6.559, 1.056, 17.712], [7.73, 2.184, 12.946], [0.82, 9.03, 14.585], [9.246, 4.805, 14.053], [0.96, 10.214, 16.392], [7.832, 6.609, 19.255], [2.201, 8.143, 13.081], [1.847, 5.079, 17.996], [4.947, 6.538, 19.335]]}, "run_times": ["melt and quench of 2 cells with the learned potential PET-MAD, 64 runs (174 atoms): 2,160 to 6,438 s each on 4 vCPUs (AMD EPYC, Intel Xeon).", "r²SCAN relaxation in VASP, 128 runs (174 atoms): 1,332 to 7,507 s each on 16 vCPUs (AMD EPYC, Intel Xeon).", "HSE06 single point in VASP, 4 runs (174 atoms): 1,498 to 1,744 s each on 16 vCPUs (AMD EPYC)."]}